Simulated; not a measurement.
{"formula": "Ba3Ta2MoO9", "space_group": "P-3m1", "property": "magnetic ordering temperature, exchange couplings and magnons", "method": {"name": "r²SCAN linear response, with a classical Monte Carlo", "program": "The DFT code and UppASD 6.0.2"}, "notes": ["These values belong to the calculated collinear order, which may well not be the real one, and another order would have others.", "The spins are turned slightly, with all the electrons free to relax, and the energy is mapped on E = −Σ J e·e over pairs of unit vectors, so a positive J favours parallel spins.", "The response leaves out the U with which the crystal was relaxed.", "The Curie–Weiss temperature is much rougher than an ordering temperature, and can have the wrong sign where couplings compete.", "A coupling's neighbours are the number of such pairs that an atom of its first site has, on average.", "The values leave out spin–orbit coupling.", "The remaining notes are on the crystal's structure and ground state.", "r²SCAN+U can choose the wrong magnetic order, or give one to a crystal that really has none."], "caution": "Some of these results are doubtful; see the notes after them.", "structure": {"cell": {"a": 5.806, "c": 7.126}, "sites": [["Ba", "1a", 0, 0, 0], ["Ba", "2d", "1/3", "2/3", 0.3382], ["Ta", "2d", "1/3", "2/3", 0.8316], ["Mo", "1b", 0, 0, 0.5], ["O", "3e", 0.5, 0, 0], ["O", "6i", 0.1713, 0.8287, 0.6749]], "relaxed_in": "r²SCAN+U (U = 2.7 eV on Mo)", "starting_structure": "a calculated one from the Alexandria database"}, "values": {"curie_temperature_K": 433, "mean_field_temperature_K": 542, "curie_weiss_temperature_K": 542, "model_keeps_the_order": true, "magnon_bandwidth_meV": 216, "spin_wave_stiffness_meV_Å2": 1060, "exchange_stiffness_pJ_per_m": 4.1, "mean_spins_with_what_they_induce_μB": {"Mo": 2.0}, "chief_couplings": [{"pair": "Mo–Mo", "distance_Å": 5.81, "neighbours": 6, "J_meV": 15.2}, {"pair": "Mo–Mo", "distance_Å": 7.13, "neighbours": 2, "J_meV": 1.1}, {"pair": "Mo–Mo", "distance_Å": 9.19, "neighbours": 12, "J_meV": 5.1}, {"pair": "Mo–Mo", "distance_Å": 11.61, "neighbours": 6, "J_meV": -1.3}]}, "ground_state": {"method": "r²SCAN+U", "program": "dft", "energy_above_hull_meV_per_atom": 54, "magnetic_order": "ferromagnetic"}, "notes_on_the_results": {"notes": ["An oxide or a halide without a gap is often a false metal, whose couplings can be far from the real crystal's.", "In this calculation it is a metal. The moment on Ta (0.14 μB) counts as induced, and not as a spin. Induced moments are by Hirshfeld's partitioning.", "All of one atom's couplings add up to: Mo +140 meV. The model fades them out between 12 and 24 Å, and each sum is of the faded ones, though the chief couplings are given whole.", "In the model this order is stable against every small turn, so no spiral, canting or other order lies lower.", "The magnons are from linear spin-wave theory without anisotropy. Their stiffness is the geometric mean of three principal values that run from 860 to 1600 meV Å². The higher magnons would be broadened by the electrons' spin flips.", "The response is on a k-mesh of 525 points, with a smearing of 0.1 eV.", "A metal's distant couplings converge slowly. In our test on 142 metals of up to 16 atoms, by the force theorem, a k-mesh 1.5 times as fine, with the couplings faded out by 36 Å, changed the mean-field temperature by a median 1%. It changed those stiffnesses and magnon speeds that we would give as values by a median 3%, and one in ten by over 14%, and it reversed the order's stability against small turns in 9 of the metals.", "The remaining notes are on the crystal's structure and ground state.", "The lowest calculated mixture of competing phases rests on the fitted energy of Mo, with which that metal's compounds are usually off by 0.1 eV for each of its atoms, and seldom by over 0.3. Alloys and other metal-rich compounds of Mo are left out in r²SCAN+U, and one of them might lower the mixture.", "The Mo ions lie on a symmetry axis and, by a rough count from the net moment, may have their d level partly filled, and no run started from a Jahn–Teller distortion that alternates from ion to ion. So r²SCAN+U could have missed a gap that needs such a distortion, or an order of the orbitals or charges.", "The ground state's Fermi level lies about 0.8 eV above a gap of about 1.3 eV, with 1 electron between them for every 15 atoms.", "The crystal comes out as a metal with its U, which suits insulators: a U favours moments, and an order of charges or orbitals that would open a gap can be missed."]}, "run_times": {"this_property": ["r²SCAN single point (15 atoms, 100 k-points, spin-polarised, light settings): 19 s on 4 vCPUs (AMD EPYC).", "r²SCAN single point with exchange couplings (15 atoms, 525 k-points, spin-polarised): 4.0 min on 16 vCPUs (Intel Xeon).", "UppASD, classical Heisenberg Monte Carlo temperature scan with the model's ground state and spin waves (1 spin and 135 couplings per cell, supercells of some thousands of spins): 4.2 min on 2 vCPUs (AMD EPYC).", "Together these used 74 vCPU-minutes."]}}